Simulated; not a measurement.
{"property": "charge levels of a point defect", "host": "α-Al₂O₃", "formula": "Al2O3", "space_group": "R-3c", "defect": "a vacancy of O", "symbol": "v_O", "method": "The defects' values and the gaps are calculated by DFT, and not measured. The main ones are the hybrid HSE06's, with PBE0's and r²SCAN's beside them where those were obtained. The program is the DFT code, a plane-wave PAW code, at 420 eV, with one mean-value k-point in each supercell. In every functional the cell is held at r²SCAN's lattice, and the host's sites and the distances between them are r²SCAN's. At each charge r²SCAN relaxed many starts in the small cell (sites, bonds made or broken, spins and random moves), and the best of those in the main cell. HSE06 then relaxed the best few at the charges that might be stable, with further starts where a carrier might settle on one atom. PBE0, whose gap is wider, relaxed HSE06's lowest states again. Charged cells have Kumagai and Oba's correction (Phys. Rev. B 89, 195205), by our own code, with the static permittivity. Band edges are the perfect crystal's in the same functional, a hybrid's from a coarse mesh plus r²SCAN's change to a fine one, and they aren't shifted to the measured gap. As a check of the size, r²SCAN's lowest structures were relaxed again in the large cell. There is no spin–orbit coupling, dispersion term or vibrational energy. Each run's spin is collinear and fixed. Open shells with no net spin were tried only on dangling bonds in a covalent crystal, or where some moments had turned over by themselves. Holes on separate anions were mostly tried only with parallel spins, so their net spin is undecided.", "known_error": "Against 60 measured levels of pairs, most of them in Si and none a deep one in an oxide, this method's HSE06 missed by 0.09 eV on average and by at most 0.42, so close levels or spins may be in the wrong order, and 14 of the 60 came out metastable or at or beyond a band's edge. Against 18 measured binding energies HSE06 missed by 0.21 eV on average and by at most 0.74, nearly always binding too strongly. Other functionals' values weren't checked against measurements. Levels in wide-gap oxides and nitrides are probably less sure, since they move with the share of exact exchange. The large cell moved about 95% of r²SCAN's levels and bindings by 0.09 eV or less, though it tends to move a layered host's further. Searching 61 defects again, with three times the random moves, found a lower state in HSE06 for 5 of them, by 0.2 to 0.5 eV, and at 7 of 183 stable charges.", "definitions": "Each charge has the lowest sites, shape and spin that were found for it, so a level may join states on unlike sites. Levels are thermodynamic. Stable charges, structures and unlabelled values are HSE06's. A level at or just beyond an edge is of a localised state, and may lie inside the real gap, above all where HSE06's is too narrow. Another functional's values are for the same charges, from its own valence band, and may lie outside its own gap. They're left out where no such state was obtained in it, or its lowest isn't counted. A state isn't counted if a carrier has over 30% of its weight spread on the far half of the atoms, so shallow, hydrogen-like levels are missing, and such a donor or acceptor shows as charged across the gap. Nor is one in which the host breaks down at an extreme charge, by joining its anions with more holes than the parts bring or by further atoms leaving their sites, though most that have a milder charge's shape do count, as do most pairs with v_O at +2. Such states weren't searched in full. A state's energy is its cell's less the perfect cell's, with its electrons exchanged at the valence band's top and no reservoir for its atoms. Its nearest atoms are in Å from its middle. An atom's moment is the spin in its share of the cell, which can be a neighbour's dangling bond's. A small v is a vacancy.", "notes_with_values_in_HSE06_unless_they_name_another_method": ["Some of these results are doubtful; see the notes after them."], "band_gap_eV": {"HSE06": 8.11, "PBE0": 8.86, "r2SCAN": 7.14}, "stable_charges_in_HSE06": [2, 1, 0, -2], "charge_transition_levels": [{"transition": "(+2/+1)", "above_valence_band_eV": {"HSE06": 3.46, "PBE0": 3.85, "r2SCAN": 2.6, "r2SCAN_in_the_large_cell": 2.61}, "below_conduction_band_in_HSE06_eV": 4.64}, {"transition": "(+1/0)", "above_valence_band_eV": {"HSE06": 4.05, "PBE0": 4.43, "r2SCAN": 3.31, "r2SCAN_in_the_large_cell": 3.31}, "below_conduction_band_in_HSE06_eV": 4.05}, {"transition": "(0/-2)", "above_valence_band_eV": {"HSE06": 7.89, "PBE0": 8.27, "r2SCAN": 7.15, "r2SCAN_in_the_large_cell": 7.16}, "below_conduction_band_in_HSE06_eV": 0.22}], "levels_of_metastable_charges_between": [{"transition": "(0/-1)", "above_valence_band_eV": {"HSE06": 7.91, "PBE0": 8.3, "r2SCAN": 7.1, "r2SCAN_in_the_large_cell": 7.11}, "below_conduction_band_in_HSE06_eV": 0.19}, {"transition": "(-1/-2)", "above_valence_band_eV": {"HSE06": 7.86, "PBE0": 8.25, "r2SCAN": 7.21, "r2SCAN_in_the_large_cell": 7.21}, "below_conduction_band_in_HSE06_eV": 0.25}], "states": [{"method": "HSE06", "charge": 2, "stable_for_fermi_levels_eV": [0.0, 3.46], "net_spin_μB": 0, "structure": "A 4-fold site of O is empty.", "energy_eV": {"HSE06": 564.296}, "of_which_Kumagai_Oba_correction_eV": 0.573, "nearest_atoms": ["Al 1.59 0.01 -1.45", "Al -1.07 1.58 -1.00", "Al 1.60 -0.02 1.45", "Al -1.07 -1.58 1.00", "O 2.09 1.20 -0.01", "O 2.09 -1.20 0.01", "O 0.51 1.35 -2.11", "O 0.51 -1.36 2.11"]}, {"method": "HSE06", "charge": 1, "stable_for_fermi_levels_eV": [3.46, 4.05], "net_spin_μB": 1, "structure": "A 4-fold site of O is empty. Its largest moments, in μB, are 0.21 on Al, 0.21 on Al, 0.11 on Al and 0.11 on Al.", "energy_eV": {"HSE06": 567.758}, "of_which_Kumagai_Oba_correction_eV": 0.117, "nearest_atoms": ["Al -0.98 -1.45 0.91", "Al -0.98 1.45 -0.91", "Al 1.53 0.01 -1.39", "Al 1.53 -0.01 1.39", "O 2.13 1.23 -0.01", "O 2.13 -1.23 0.01", "O 0.53 1.36 -2.14", "O 0.53 -1.36 2.14"]}, {"method": "HSE06", "charge": 0, "stable_for_fermi_levels_eV": [4.05, 7.89], "net_spin_μB": 0, "structure": "A 4-fold site of O is empty.", "energy_eV": {"HSE06": 571.812}, "of_which_Kumagai_Oba_correction_eV": 0, "nearest_atoms": ["Al -0.88 1.30 -0.79", "Al -0.89 -1.30 0.79", "Al 1.47 0.00 1.33", "Al 1.47 0.00 -1.33", "O 2.17 -1.25 0.00", "O 2.17 1.25 0.00"]}, {"method": "HSE06", "charge": -1, "stable_for_fermi_levels_eV": null, "net_spin_μB": 1, "structure": "A 4-fold site of O is empty. Of the host's other atoms, these have drawn together: Al–Al from 3.22 to 2.68 Å. Of the host's other atoms, these have drawn apart: Al–O from 1.97 to 2.63 Å. Its largest moments, in μB, are 0.23 on Al, 0.22 on Al and 0.21 on Al.", "energy_eV": {"HSE06": 579.724}, "of_which_Kumagai_Oba_correction_eV": 0.212}, {"method": "HSE06", "charge": -2, "stable_for_fermi_levels_eV": [7.89, 8.11], "net_spin_μB": 0, "structure": "A 4-fold site of O is empty. Of the host's other atoms, these have drawn together: Al–Al from 3.50 to 2.71 Å and Al–Al from 3.22 to 2.48 Å. Of the host's other atoms, these have drawn apart: Al–O from 1.97 to 2.91 Å and Al–O from 1.97 to 2.61 Å.", "energy_eV": {"HSE06": 587.584}, "of_which_Kumagai_Oba_correction_eV": 0.758, "nearest_atoms": ["Al -1.01 -0.24 0.33", "Al 0.73 1.18 -1.19", "Al 0.71 -1.58 -0.84", "Al 0.56 1.36 1.38", "O 2.22 1.27 -0.02"]}, {"method": "HSE06", "charge": -3, "stable_for_fermi_levels_eV": null, "net_spin_μB": 1, "structure": "A 4-fold site of O is empty. Of the host's other atoms, these have drawn together: Al–Al from 3.50 to 2.59 Å, Al–Al from 3.22 to 2.49 Å and Al–Al from 3.85 to 2.54 Å. Of the host's other atoms, these have drawn apart: Al–O from 1.97 to 3.03 Å, Al–O from 1.97 to 2.69 Å, Al–O from 1.97 to 2.57 Å and O–Al from 1.97 to 2.56 Å. Its largest moments, in μB, are 0.29 on Al and 0.25 on Al.", "energy_eV": {"HSE06": 595.903}, "of_which_Kumagai_Oba_correction_eV": 1.545}], "search": {"charges_tried": [-4, -3, -2, -1, 0, 1, 2], "r2SCAN_relaxations_in_the_small_cell": 373, "r2SCAN_relaxations_in_the_main_cell": 35, "HSE06_relaxations": 13}, "host_crystal": {"lattice": "relaxed in r²SCAN", "primitive_cell_Å": ["-4.7587 0.0000 0.0000", "2.3794 -4.1212 0.0000", "-2.3794 1.3737 4.3315"], "atoms_Å": ["Al -4.7587 0.0000 1.9243", "Al 0.0000 -2.7474 2.4072", "Al -2.3794 -1.3737 0.2415", "Al -2.3794 -1.3737 4.0901", "O -3.3008 0.0000 3.2487", "O -1.4579 -2.7474 1.0829", "O -3.1083 -2.8586 3.2487", "O -1.6504 0.1112 1.0829", "O -0.7289 -1.2626 3.2487", "O -4.0298 -1.4849 1.0829"], "static_permittivity_in_r2SCAN_xx_yy_zz": [9.3, 9.3, 11.3], "supercells": {"small": {"atoms": 80, "nearest_image_Å": 9.5}, "main": {"atoms": 190, "nearest_image_Å": 12.7, "matrix": [[-2, -3, -1], [0, 2, -1], [3, 0, -1]], "k_point": [0.23, -0.23, -0.25]}, "large": {"atoms": 380, "nearest_image_Å": 16.1}}}, "notes_on_the_results": {"notes_with_values_in_HSE06_unless_they_name_another_method": ["v_O(-4) has a state in which atoms of the host have left their sites to take the further electrons, which isn't counted. It would lie under the more positive charges for a Fermi level above 8.07 eV."]}, "run_times": ["search of many r²SCAN relaxations, four at a time, in the small cell, 7 runs (79 atoms): 293 to 749 s each on 16 vCPUs (AMD EPYC).", "r²SCAN relaxation, in the main cell, 36 runs: 32 to 231 s each on 8 vCPUs (AMD EPYC).", "HSE06 band edges, in the primitive cell (10 atoms): 9 s on 32 vCPUs (AMD EPYC).", "r²SCAN band edges, in the primitive cell, 2 runs (10 atoms): 8 to 29 s each on 32 vCPUs (AMD EPYC).", "HSE06 relaxation, in the main cell, 14 runs: 5 to 11 s each on one H100.", "r²SCAN relaxation, in the large cell: 32 s on 32 vCPUs (AMD EPYC).", "r²SCAN relaxation, in the large cell, 6 runs: 5 to 9 s each on one H100.", "PBE0 relaxation, in the main cell, 7 runs: 5 to 8 s each on one H100.", "PBE0 band edges, in the primitive cell (10 atoms): 10 s on 32 vCPUs (AMD EPYC)."]}